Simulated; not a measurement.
{"formula": "Hf2Au", "space_group": "I4/mmm", "property": "relaxed structure and ground state", "method": {"name": "r²SCAN0", "program": "dft", "in_general": "The crystal is relaxed with density functional theory in a plane-wave PAW code, using r²SCAN0, a hybrid of r²SCAN with a quarter of exact exchange, with spin. DFT starts from a learned potential's guess (PET-MAD or PET-OMat) where that lies near the starting structure, and from the starting structure too where the guess goes far. A few collinear magnetic orders are tried wherever a moment survives, and the relaxation keeps the starting symmetry unless such an order lowers it. All this is at 0 K, for perfectly ordered crystals, without zero-point energy, spin–orbit coupling, a Hubbard U or long-range dispersion forces. Here r²SCAN relaxes each crystal first and searches its magnetic orders. r²SCAN0 then relaxes it again on a coarser k-mesh, and its energy is corrected to the usual mesh by the change that r²SCAN shows between the two. In HSE06, where we tested it, that leaves an error of about 2 meV per atom in an insulator, and up to 20 in a metal. Where both functionals give a crystal no moments and a gap of over 0.15 eV, and r²SCAN shows that the coarser mesh displaces its structure, that is corrected in the same way."}, "notes": ["r²SCAN0 began from r²SCAN's result, and ran on a coarser k-mesh. Its energy is corrected to the usual mesh by the change that r²SCAN shows between the two, which in a metal leaves it uncertain by 5 to 20 meV per atom."], "values": {"volume_Å3_per_atom": 20.33, "density_g_per_cm3": 15.08, "formation_energy_eV_per_atom": -0.478, "band_gap_eV": 0.0, "magnetic_order": "none"}, "structure": {"cell": {"a": 3.228, "c": 11.704}, "sites": [["Hf", "4e", 0, 0, 0.3379], ["Au", "2a", 0, 0, 0]], "relaxed_in": "r²SCAN0", "starting_structure": "a measured one from the Crystallography Open Database", "before_relaxation": {"space_group": "I4/mmm", "cell": {"a": 3.231, "c": 11.606}, "sites": [["Hf", "4e", 0, 0, 0.34], ["Au", "2a", 0, 0, 0]]}}, "measured": ["Measured at an unlisted temperature: a = 3.231 Å and c = 11.606 Å (Transactions of the Metallurgical Society of AIME 224, 195, 1962; COD 1510176). The relaxed volume is 0.7% larger. In the measured cell, the relaxed fractional coordinates put every atom within 0.03 Å of its measured place."], "notes_on_the_results": {"notes": ["Relaxed Hf₂Au: space group I4/mmm, 3 atoms in the primitive cell, 20.33 Å³ per atom, 15.08 g/cm³", "Neighbours: Hf has 4 Au at 2.97 Å and 9 Hf (4 at 3.07, 4 at 3.23 and 1 at 3.80 Å). Au has 8 Hf at 2.97 Å and 4 Au at 3.23 Å [cuboctahedron].", "Formation energy: −0.478 eV per atom, from hcp Hf (space group P6_3/mmc) and fcc Au (space group Fm-3m).", "Magnetism: no moments. No lower state with moments came from a search in r²SCAN.", "r²SCAN had relaxed the crystal to 20.30 Å³ per atom.", "Band gap (r²SCAN0): none, so it is a metal."]}, "run_times": {"this_calculation": ["r²SCAN single point, 6 runs (3 atoms): from 5 s (512 k-points, light settings) to 10 s (3,456 k-points) on 4 vCPUs (AMD EPYC), summing to 39 s.", "r²SCAN relaxation (3 atoms, 800 k-points, 5 steps): 8 s on 4 vCPUs (AMD EPYC).", "r²SCAN relaxation (3 atoms, 3,456 k-points, 4 steps): 9 s on 16 vCPUs (AMD EPYC).", "r²SCAN0 relaxation (3 atoms, 512 k-points, 4 steps): 2.0 h on 16 vCPUs (AMD EPYC).", "Together these used 32 vCPU-hours."]}}